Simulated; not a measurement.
{"material": "amorphous SiO₂/largely crystalline HfO₂ with an oxide layer of 75% La and 25% Tl", "family": "dipole layers between amorphous silica and largely crystalline hafnia", "design": {"dopant": "Tl", "codopant": "La", "share": 75}, "added_cations_1e14_per_cm2": {"La": 5.44, "Tl": 1.81}, "method": "Learned potentials made this structure. NEP89 quenched the two films, and PET-MAD relaxed them, and then, with every mass set to 25 u, melted the middle of the stack at 5000 K, held it at 3200 K for 4.5 ps, cooled it to 1400 K in 9 ps and then to 100 K, and relaxed it. r²SCAN at 500 eV (PAW, Γ point, dipole correction) then relaxed it for up to 12 steps, towards 0.12 eV/Å. Atoms tagged 0 stayed where the potentials put them, and those tagged 2 moved as one body. The undoped stacks' and crystalline oxides' values were calculated beforehand in the DFT code, with the same PAW files. A threshold shift is the vacuum step of a blank, which is the same stack with a layer of HfO₂, less this stack's.", "check_against_measurements": "This method missed its check: for six elements, differences between mean shifts were 0.32 V off, where 0.25 was allowed and predicting no change gives 0.44. That supports a large change's direction, and not its size. The other quantities are unchecked. No measured shift was compared for Tl.", "limits": "There is no silicon channel, gate metal or fixed charge, and the layer was put at the interface by hand. The potentials have no explicit long-range electrostatics. PET-MAD's energies favour large dipoles more than r²SCAN's do, so it probably exaggerates differences between layers. The slab's free faces can set its gap. The melt's height is fixed by an assumed volume for each oxide, which the added thickness mostly repeats.", "note": "This is one small glass. Its step scatters from glass to glass by 0.6 to 1.2 V, depending on the layer, so only the mean of many is a prediction. A state's shares are as the DFT code divides it among the atoms, and another division would give other shares.", "zero_of_the_shifts": "The blank only adds HfO₂ to HfO₂, which should shift nothing, yet its vacuum step lies 0.26 ± 0.05 V from that of the stack with no layer, for an unknown cause. So the zero of these shifts is unsure by about that much, and those from the blank were mostly more negative than the measured ones.", "threshold_shift_of_all_cells_V": {"mean": -0.825, "standard_error": 0.069, "cells": 127, "mean_from_the_stack_with_no_layer": -0.556}, "r2SCAN": {"vacuum_step_hafnia_less_silica_eV": 0.012, "slab_gap_eV": 3.826, "highest_filled_state_shares": {"Si": 0.0, "O": 0.66, "Hf": 0.03, "La": 0.03, "Tl": 0.28}, "lowest_empty_state_shares": {"Si": 0.03, "O": 0.4, "Hf": 0.04, "La": 0.16, "Tl": 0.36}, "threshold_shift_V": -1.929, "largest_force_left_eV_per_angstrom": 0.091, "dopants": {"La": {"effective_coordination_number": 4.93, "oxygen_bond_angstrom": 2.383, "share_of_its_oxygens_on_Si": 0.3, "share_of_its_oxygens_on_Hf": 0.6}, "Tl": {"effective_coordination_number": 3.06, "oxygen_bond_angstrom": 2.632, "share_of_its_oxygens_on_Si": 0.14, "share_of_its_oxygens_on_Hf": 0.71}}, "Si_O_Si_bridges": 45, "oxygens_on_one_Si": 6, "O_O_bonds": 0}, "structure_from_the_learned_potentials": {"cell_angstrom": [10.5, 10.5, 29.0], "elements": "Si Si O O Si O Si O O O O O Si O O O Si O O O O Si O O Si O O O O O Si O O O O O O Si O O Si O O O Si O O O O O O Si O Si O O O Si O Si Si O Si Si Si Si Si O Si O Si O O O O Hf O Hf O O Hf O O Hf Hf Hf O Hf Hf O Hf O O O O O O O O Hf Hf O O O Hf Hf O Hf O O O O O Hf O O Hf Hf O O O Hf O O O O O Hf O O O Hf Hf O O O O Hf Hf Hf O O O O O La La O O La O O O O Tl Tl O La La La O O", "tags": "111011001010100101001111001110011000111011100111001000000111101000000110222122221111121121111222212122212212221121122211112111211122212211212121111111111111111111", "positions_angstrom": [[9.81, 7.308, 11.469], [10.176, 4.502, 11.061], [9.486, 7.519, 9.888], [8.092, 8.083, 7.554], [0.21, 2.834, 8.848], [8.501, 7.145, 12.39], [3.524, 4.917, 7.58], [3.116, 3.634, 6.635], [1.767, 9.447, 10.268], [4.098, 6.416, 5.088], [4.377, 3.268, 11.205], [0.769, 2.7, 5.659], [1.255, 9.709, 11.814], [2.774, 8.664, 6.058], [2.64, 6.227, 7.221], [5.406, 1.176, 12.161], [5.498, 5.743, 5.72], [0.428, 4.245, 9.643], [1.29, 6.825, 5.132], [4.812, 10.078, 5.652], [4.163, 8.509, 10.066], [4.552, 4.636, 10.315], [0.144, 5.895, 11.737], [3.467, 0.663, 10.554], [6.309, 0.128, 5.846], [5.06, 5.32, 7.226], [6.187, 7.651, 11.375], [4.171, 5.965, 11.118], [3.486, 4.486, 9.113], [6.863, 2.955, 7.289], [2.055, 2.389, 6.615], [5.349, 1.632, 9.325], [3.895, 8.003, 12.696], [10.346, 6.828, 7.473], [1.585, 2.335, 8.173], [8.13, 5.674, 8.567], [2.174, 9.891, 13.116], [8.195, 0.252, 13.211], [7.984, 2.856, 15.318], [6.619, 6.899, 5.664], [9.977, 1.792, 11.535], [10.07, 1.817, 9.914], [6.088, 4.742, 9.859], [3.594, 10.123, 8.087], [2.75, 7.057, 5.827], [8.572, 4.519, 10.833], [7.598, 2.67, 9.393], [7.842, 9.588, 12.157], [6.418, 1.572, 5.087], [9.166, 7.465, 5.232], [8.542, 1.577, 12.266], [3.431, 10.082, 6.481], [10.021, 4.987, 5.722], [7.791, 7.989, 5.947], [2.642, 0.963, 6.117], [6.151, 4.342, 5.113], [6.517, 0.387, 7.431], [4.56, 7.539, 11.343], [0.257, 8.44, 12.11], [3.258, 9.796, 9.671], [4.698, 1.682, 10.821], [9.66, 3.036, 7.642], [7.614, 4.352, 9.506], [9.029, 7.041, 8.393], [10.364, 6.546, 5.862], [6.956, 3.012, 5.656], [6.589, 1.735, 8.317], [8.534, 3.008, 5.26], [9.867, 3.431, 6.067], [0.027, 3.26, 12.065], [7.202, 8.12, 12.547], [7.341, 9.453, 5.394], [5.995, 7.414, 23.907], [8.388, 9.163, 21.9], [3.188, 0.414, 23.855], [8.854, 1.153, 15.928], [5.666, 2.164, 22.096], [9.804, 0.41, 22.385], [5.995, 0.414, 23.907], [3.138, 9.165, 21.898], [0.34, 7.208, 18.322], [7.048, 4.111, 19.81], [0.143, 9.145, 17.874], [2.989, 2.138, 19.768], [0.284, 3.838, 18.564], [7.139, 9.163, 23.485], [9.564, 3.884, 20.198], [8.032, 2.031, 19.713], [4.553, 7.414, 22.38], [6.706, 2.296, 18.123], [3.266, 9.163, 19.777], [2.075, 7.568, 19.384], [9.29, 5.548, 18.06], [5.666, 5.663, 22.095], [3.137, 2.165, 21.898], [0.746, 0.411, 23.911], [3.137, 5.667, 21.898], [8.871, 5.674, 14.97], [8.436, 3.915, 23.859], [8.276, 5.756, 19.839], [1.891, 5.661, 23.485], [5.995, 3.915, 23.909], [0.416, 9.162, 22.097], [4.066, 2.417, 18.039], [7.14, 5.663, 23.486], [1.891, 2.162, 23.485], [0.007, 3.876, 16.409], [7.14, 2.163, 23.486], [0.745, 3.912, 23.913], [3.186, 3.914, 23.853], [6.531, 4.847, 16.915], [4.557, 7.602, 20.376], [8.387, 2.165, 21.901], [8.451, 4.507, 16.378], [1.435, 5.464, 18.254], [3.187, 7.414, 23.856], [9.803, 7.412, 22.386], [4.554, 3.915, 22.381], [1.948, 0.192, 19.545], [7.217, 7.358, 19.391], [2.675, 4.33, 15.126], [2.919, 5.561, 19.716], [0.415, 5.662, 22.099], [3.153, 10.206, 15.743], [9.299, 2.144, 18.067], [9.86, 7.09, 20.139], [0.415, 2.162, 22.1], [5.546, 3.943, 18.466], [4.333, 3.849, 20.254], [1.826, 3.844, 20.046], [0.747, 7.412, 23.91], [1.892, 9.16, 23.484], [9.803, 3.911, 22.386], [0.801, 7.191, 16.185], [8.436, 7.414, 23.86], [8.436, 0.412, 23.858], [9.657, 0.7, 20.203], [6.295, 8.951, 19.96], [4.555, 0.415, 22.382], [0.216, 0.513, 18.534], [5.666, 9.165, 22.095], [7.063, 0.229, 19.678], [8.387, 5.666, 21.9], [7.005, 0.681, 14.218], [4.747, 1.893, 15.167], [1.076, 9.373, 15.312], [2.544, 2.313, 16.056], [4.895, 9.195, 18.486], [4.173, 5.459, 18.227], [4.488, 9.923, 13.786], [0.317, 0.822, 16.347], [6.487, 8.263, 13.968], [0.371, 0.553, 11.912], [9.408, 10.472, 14.276], [7.588, 7.815, 16.138], [4.105, 6.3, 15.974], [7.768, 10.403, 16.846], [5.573, 0.578, 17.26], [6.108, 2.8, 13.831], [0.723, 5.417, 14.764], [4.338, 0.441, 20.329], [1.469, 2.202, 18.258]]}, "structure_after_r2SCAN": {"cell_angstrom": [10.5, 10.5, 29.0], "elements": "Si Si O O Si O Si O O O O O Si O O O Si O O O O Si O O Si O O O O O Si O O O O O O Si O O Si O O O Si O O O O O O Si O Si O O O Si O Si Si O Si Si Si Si Si O Si O Si O O O O Hf O Hf O O Hf O O Hf Hf Hf O Hf Hf O Hf O O O O O O O O Hf Hf O O O Hf Hf O Hf O O O O O Hf O O Hf Hf O O O Hf O O O O O Hf O O O Hf Hf O O O O Hf Hf Hf O O O O O La La O O La O O O O Tl Tl O La La La O O", "tags": "111011001010100101001111001110011000111011100111001000000111101000000110222122221111121121111222212122212212221121122211112111211122212211212121111111111111111111", "positions_angstrom": [[9.909, 7.298, 11.43], [10.198, 4.49, 11.037], [9.529, 7.532, 9.862], [8.092, 8.083, 7.554], [0.21, 2.822, 8.838], [8.608, 7.072, 12.338], [3.524, 4.917, 7.58], [3.116, 3.634, 6.635], [1.846, 9.394, 10.206], [4.098, 6.416, 5.088], [4.315, 3.221, 11.171], [0.769, 2.7, 5.659], [1.369, 9.696, 11.754], [2.774, 8.664, 6.058], [2.64, 6.227, 7.221], [5.672, 1.223, 11.989], [5.498, 5.743, 5.72], [0.426, 4.237, 9.608], [1.29, 6.825, 5.132], [4.812, 10.078, 5.652], [4.263, 8.438, 9.999], [4.54, 4.592, 10.316], [0.246, 5.881, 11.646], [3.61, 0.55, 10.602], [6.309, 0.128, 5.846], [5.06, 5.32, 7.226], [6.285, 7.526, 11.305], [4.178, 5.927, 11.11], [3.48, 4.484, 9.103], [6.863, 2.955, 7.289], [2.055, 2.389, 6.615], [5.272, 1.716, 9.216], [4.033, 7.98, 12.647], [10.346, 6.828, 7.473], [1.585, 2.335, 8.173], [8.13, 5.674, 8.567], [2.338, 9.877, 13.003], [8.327, 0.112, 13.158], [8.401, 2.707, 15.04], [6.619, 6.899, 5.664], [10.055, 1.752, 11.501], [10.066, 1.793, 9.881], [6.086, 4.697, 9.874], [3.594, 10.123, 8.087], [2.75, 7.057, 5.827], [8.59, 4.506, 10.827], [7.591, 2.646, 9.399], [7.915, 9.497, 12.062], [6.418, 1.572, 5.087], [9.166, 7.465, 5.232], [8.645, 1.47, 12.237], [3.431, 10.082, 6.481], [10.021, 4.987, 5.722], [7.791, 7.989, 5.947], [2.642, 0.963, 6.117], [6.151, 4.342, 5.113], [6.517, 0.387, 7.431], [4.652, 7.48, 11.296], [0.353, 8.438, 12.063], [3.346, 9.731, 9.662], [4.763, 1.678, 10.77], [9.66, 3.036, 7.642], [7.616, 4.341, 9.51], [9.029, 7.041, 8.393], [10.364, 6.546, 5.862], [6.956, 3.012, 5.656], [6.589, 1.735, 8.317], [8.534, 3.008, 5.26], [9.867, 3.431, 6.067], [0.07, 3.239, 12.02], [7.298, 8.022, 12.471], [7.341, 9.453, 5.394], [6.402, 7.316, 23.606], [8.795, 9.065, 21.599], [3.595, 0.316, 23.554], [9.231, 1.055, 15.822], [6.073, 2.066, 21.795], [10.212, 0.312, 22.084], [6.402, 0.317, 23.606], [3.545, 9.067, 21.597], [0.755, 7.08, 18.056], [7.439, 4.024, 19.47], [0.608, 9.022, 17.624], [3.4, 2.028, 19.485], [0.689, 3.73, 18.296], [7.546, 9.065, 23.184], [9.96, 3.794, 19.912], [8.415, 1.929, 19.435], [4.96, 7.316, 22.079], [7.135, 2.192, 17.784], [3.676, 9.052, 19.474], [2.494, 7.446, 19.105], [9.674, 5.422, 17.76], [6.073, 5.565, 21.794], [3.544, 2.067, 21.597], [1.153, 0.313, 23.61], [3.544, 5.569, 21.597], [9.266, 5.484, 14.623], [8.843, 3.817, 23.558], [8.675, 5.653, 19.547], [2.298, 5.563, 23.184], [6.402, 3.817, 23.608], [0.823, 9.065, 21.796], [4.461, 2.314, 17.743], [7.547, 5.565, 23.184], [2.298, 2.064, 23.184], [0.406, 3.739, 16.122], [7.547, 2.065, 23.185], [1.152, 3.814, 23.612], [3.593, 3.816, 23.552], [6.864, 4.673, 16.488], [4.985, 7.521, 20.077], [8.794, 2.067, 21.6], [8.848, 4.391, 16.073], [1.848, 5.349, 17.962], [3.594, 7.316, 23.555], [10.21, 7.314, 22.084], [4.961, 3.817, 22.08], [2.35, 0.078, 19.296], [7.638, 7.268, 19.073], [3.051, 4.192, 14.78], [3.339, 5.453, 19.417], [0.822, 5.564, 21.798], [3.496, 10.106, 15.583], [9.707, 2.032, 17.805], [10.26, 6.975, 19.848], [0.822, 2.064, 21.799], [5.936, 3.821, 18.133], [4.747, 3.739, 19.944], [2.232, 3.743, 19.762], [1.154, 7.314, 23.609], [2.299, 9.063, 23.183], [10.21, 3.814, 22.085], [1.123, 7.049, 15.933], [8.843, 7.316, 23.559], [8.844, 0.314, 23.557], [10.044, 0.594, 19.923], [6.71, 8.857, 19.664], [4.962, 0.317, 22.081], [0.636, 0.388, 18.299], [6.073, 9.067, 21.794], [7.43, 0.167, 19.455], [8.794, 5.568, 21.599], [7.135, 0.51, 14.166], [5.011, 1.819, 14.934], [1.388, 9.216, 15.153], [2.845, 2.215, 15.787], [5.31, 9.091, 18.176], [4.604, 5.374, 17.934], [4.727, 9.949, 13.644], [0.694, 0.701, 16.114], [6.614, 8.164, 13.9], [0.554, 0.583, 11.816], [9.599, 10.32, 14.131], [8.07, 7.753, 15.928], [4.63, 6.172, 15.664], [8.196, 10.247, 16.721], [5.945, 0.466, 16.952], [6.452, 2.773, 13.698], [1.136, 5.292, 14.47], [4.736, 0.339, 20.017], [1.861, 2.081, 18.011]]}, "run_times": ["melt and quench of 2 cells with the learned potential PET-MAD, 64 runs (162 atoms): 4,202 to 8,250 s each on 4 vCPUs (AMD EPYC).", "r²SCAN relaxation, 127 runs (162 atoms): 141 to 1,299 s each on 16 vCPUs (AMD EPYC, Intel Xeon).", "HSE06 single point, 4 runs (162 atoms): 503 to 770 s each on 16 vCPUs (AMD EPYC, Intel Xeon)."]}